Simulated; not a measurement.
{"formula": "YPdScSe3", "space_group": "Cmcm", "property": "relaxed structure and formation energy", "method": {"name": "r²SCAN", "program": "dft", "known_error": "On compounds other than oxides and halides in our tests, it missed measured formation enthalpies by 0.06 eV per atom and volumes by 1.6% on average. Its competing phases and elements may have used any of our builds. Put on one zero, their energies agreed within 0.13 meV per atom in nine of ten, but about one magnetic run in fifty ended in another state."}, "notes": ["A learned potential took the relaxation's first steps, and DFT finished it. No distortion of lower symmetry was looked for, except any that an order of spins or orbitals brings, so the crystal may be unstable against one.", "The hull is built from a list of measured and predicted phases of these elements, in the same method. Most of those were relaxed by a learned potential and then loosely by DFT, which in a few left the potential's cell as it was.", "In our tests the cohesive energies of 22 transition metals missed by 0.4 eV per atom on average, and a compound carries its elements' errors in proportion.", "A label such as Se1 counts that element's sites, in the structure's order.", "Our list of phases has no other structure of this formula, so none was compared."], "caution": "Some of these results are doubtful; see the notes after them.", "structure": {"cell": {"a": 3.865, "b": 13.064, "c": 10.003}, "sites": [["Y", "4c", 0, 0.2356, 0.25], ["Pd", "4c", 0, 0.5293, 0.25], ["Sc", "4a", 0, 0, 0], ["Se", "4c", 0, 0.8983, 0.25], ["Se", "8f", 0, 0.3527, 0.5538]], "relaxed_in": "r²SCAN", "before_relaxation": {"source": "a calculated one from the Open Quantum Materials Database", "space_group": "Cmcm", "cell": {"a": 3.874, "b": 13.106, "c": 9.995}, "sites": [["Y", "4c", 0, 0.2358, 0.25], ["Pd", "4c", 0, 0.5307, 0.25], ["Sc", "4a", 0, 0, 0], ["Se", "4c", 0, 0.8992, 0.25], ["Se", "8f", 0, 0.351, 0.5521]]}}, "values": {"formation_energy_eV_per_atom": -1.633, "energy_above_hull_meV_per_atom": 106, "cohesive_energy_eV_per_atom": 4.94, "band_gap_eV": 0.35, "gap_is_direct": true, "least_direct_gap_eV": 0.35, "density_g_per_cm3": 6.28, "volume_Å3_per_atom": 21.05, "magnetic_order": "none", "dimensions_of_bonding": 3, "is_polar": false, "nearest_neighbours_Å": {"Pd–Se": 2.5, "Sc–Se": 2.78, "Y–Se": 2.87}, "neighbours": {"Y": "8 Se (2 at 2.87, 4 at 2.99 and 2 at 3.40 Å) and 2 Pd at 3.32 Å", "Pd": "4 Se (2 at 2.50 and 2 at 2.58 Å), 4 Sc at 3.18 Å and 2 Y at 3.32 Å [PdSe₄ tetrahedron, angles 97 to 114°]", "Sc": "6 Se (4 at 2.78 and 2 at 2.83 Å) and 4 Pd at 3.18 Å [ScSe₆ octahedron, angles 81 to 99°]", "Se1": "2 Pd at 2.58 Å, 2 Sc at 2.83 Å and 2 Y at 2.87 Å", "Se2": "1 Pd at 2.50 Å, 2 Sc at 2.78 Å and 3 Y (2 at 2.99 and 1 at 3.40 Å)"}, "shortest_distances_of_other_pairs_Å": {"Y–Y": 3.87, "Pd–Pd": 3.87, "Sc–Sc": 3.87, "Y–Sc": 3.97}, "lowest_mixture_of_other_formulas": [{"formula": "Y2Se3", "space_group": "Fddd", "share_of_atoms": 0.417, "formation_energy_eV_per_atom": -2.198, "structure_is_from": "the Materials Project"}, {"formula": "Sc2Se3", "space_group": "Fddd", "share_of_atoms": 0.387, "formation_energy_eV_per_atom": -1.97, "structure_is_from": "the Materials Project"}, {"formula": "ScPd8", "space_group": "I4/mmm", "share_of_atoms": 0.107, "formation_energy_eV_per_atom": -0.417, "structure_is_from": "Alexandria"}, {"formula": "Pd4Se", "space_group": "P-42_1c", "share_of_atoms": 0.089, "formation_energy_eV_per_atom": -0.174, "structure_is_from": "the Materials Project"}], "energy_above_that_mixture_meV_per_atom": 106}, "notes_on_the_results": {"notes": ["With a gap as narrow as this crystal's, r²SCAN can put the wrong valley lowest, as it does in Ge.", "Through its 8 Se, Y shares faces with 2 Y, edges with 4 Y, 3 Pd and 6 Sc, and corners with 4 Pd and 4 Sc. Through its 4 Se, Pd shares edges with 3 Y and 4 Sc, and corners with 4 Y and 2 Pd (Pd–Se–Pd 97°). Through its 6 Se, Sc shares edges with 6 Y, 4 Pd and 2 Sc, and corners with 4 Y and 2 Sc (Sc–Se–Sc 124°).", "The formation energy is relative to hcp Y (ferromagnetic in r²SCAN, unlike the real metal; the moments lower that metal by about 40 meV per Y atom), fcc Pd (ferromagnetic in r²SCAN, unlike the real metal; the moments lower that metal by about 10 meV per Pd atom), hcp Sc (ferromagnetic in r²SCAN, unlike the real metal; the moments lower that metal by about 40 meV per Sc atom) and trigonal Se.", "No moments survive from a start with parallel spins.", "The band gap is direct, at Γ.", "In r²SCAN, a gap as narrow as this crystal's is often half the real one, or less."]}, "run_times": {"relaxation_and_ground_state": ["The learned potential PET-MAD, first guess at the structure, which DFT may not use (12 atoms): 11 s on 4 vCPUs (Intel Xeon).", "r²SCAN single point, 5 runs (12 atoms): from 17 s (81 k-points, light settings) to 30 s (192 k-points) on 4 vCPUs (Intel Xeon), summing to 1.9 min.", "r²SCAN relaxation (12 atoms, 96 k-points, 6 steps): 13 s on 16 vCPUs (Intel Xeon).", "r²SCAN single point with band energies (12 atoms, 96 k-points, bands at 99 k-points): 13 s on 16 vCPUs (Intel Xeon).", "r²SCAN single point with band energies (12 atoms, 96 k-points, bands at 4 k-points): 24 s on 4 vCPUs (Intel Xeon).", "Together these used 17 vCPU-minutes."]}}